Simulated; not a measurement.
{"formula": "NaTbSe2", "space_group": "R-3m", "property": "quasiparticle band gap", "method": {"name": "G₀W₀ from r²SCAN, without phonons or spin–orbit coupling", "program": "our DFT code", "known_error": "In our tests on six semiconductors with 4f electrons in the core, G₀W₀ from r²SCAN missed the measured optical gap by up to 0.5 eV, either way."}, "notes": ["The 4f electrons of Tb are held in the core, so this is the gap between the other bands, and any 4f level inside it is missed. There is no harder PAW file with that core, so every run has the usual one for Tb.", "Excitons absorb light below this gap: by some tens of meV in a covalent semiconductor, by up to several tenths of an eV in an oxide, and by 1 to 4 eV where molecular ions or separate groups, such as NO₂⁻ or VO₄³⁻, hold them.", "Our DFT code gives the quasiparticle levels, and our own scripts extrapolate them in plane waves and k-points and interpolate them onto a denser mesh of k-points.", "Coordinates of k are in the reciprocal axes of the conventional cell.", "The remaining notes are on the crystal's structure and ground state.", "Tb is calculated as trivalent, with its 4f electrons held in the core, so their moment and levels are left out. Its PAW file is pslibrary's, regenerated with an added f projector that was set by agreement with VASP."], "values": {"band_gap_eV": 3.34, "gap_type": "indirect", "valence_top_at": "Γ", "conduction_bottom_at": "zone-boundary point k = (0, 0.5, 1)", "least_direct_gap_eV": 4.31, "least_direct_gap_at": "zone-boundary point k = (0, 0.5, 1)", "numerical_error_eV": 0.06, "quasiparticle_weight_at_valence_top": 0.78, "quasiparticle_weight_at_conduction_bottom": 0.8, "gap_between_the_same_states_in_r²SCAN_eV": 2.18, "gap_between_the_same_states_with_bare_exchange_eV": 8.4}, "structure": {"cell": {"a": 4.122, "c": 20.594}, "sites": [["Na", "3a", 0, 0, 0], ["Tb", "3b", 0, 0, 0.5], ["Se", "6c", 0, 0, 0.2446]], "relaxed_in": "r²SCAN+rVV10", "starting_structure": "a calculated one from the Materials Project"}, "ground_state": {"method": "r²SCAN+rVV10", "program": "our DFT code", "energy_above_hull_meV_per_atom": 0, "band_gap_eV": 2.15, "magnetic_order_without_4f_moments": "none"}, "notes_on_the_results": {"notes": ["G₀W₀ starts from r²SCAN without rVV10, whose gap on this structure is 2.18 eV.", "On 128 k-points, with the screening and the empty bands cut off at 100 eV, G₀W₀'s gap is an unconverged 3.12 eV. Extrapolating the mesh, from 49 and 128 points, changes that by −0.01 eV. Extrapolating the basis, by runs with harder PAW files and cutoffs of up to 400 eV on a coarser mesh, and by a remainder that is fitted to higher cutoffs in small cells, changes it by +0.23 eV. The numerical error is about ±0.06 eV, mostly from the basis."]}, "run_times": {"this_property": ["Our DFT code, G₀W₀@r²SCAN quasiparticle energies with their ground state, 6 runs (4 atoms): from 6 s (4 k-points, 255 bands, 100 eV screening cutoff) to 53 s (4 k-points, 1,861 bands, 400 eV screening cutoff) on 4 vCPUs (Intel Xeon), summing to 1.8 min.", "Our DFT code, G₀W₀@r²SCAN quasiparticle energies with their ground state (4 atoms, 128 k-points, 255 bands, 100 eV screening cutoff): 6 s on 16 vCPUs (AMD EPYC).", "Our DFT code, r²SCAN+rVV10 single point with band energies, 2 runs (4 atoms, 108 k-points): 6 s (bands at 12 k-points) and 7 s (bands at 11 k-points) on 4 vCPUs (Intel Xeon).", "Together these used 9.8 vCPU-minutes."]}}